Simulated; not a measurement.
{"formula": "CaFe4Sb12", "space_group": "Im-3", "property": "sound speeds, the Debye temperature, and rough estimates of the thermal conductivity", "method": {"name": "Christoffel's equation for sound, starting from the crystal as relaxed in MS2", "program": "VASP 6.6.1", "in_general": "The elastic constants, from strained cells in the ground state's own method, give the speeds and the Debye temperature. Cahill's model gives the conductivity of a glass, and Slack's formula a rough one for the crystal, with no scattering calculated and the anharmonicity guessed from Poisson's ratio. In our test on 51 measured crystals, with r²SCAN's elastic constants, Slack's was typically off by a factor of 2.6, either way. The ground state's own program gives the stresses. Our own scripts fit the elastic constants to them, and apply the published formulas."}, "structure": {"cell": {"a": 9.125}, "sites": [["Ca", "2a", 0, 0, 0], ["Fe", "8c", 0.25, 0.25, 0.25], ["Sb", "24g", 0, 0.1608, 0.3362]], "relaxed_in": "MS2", "starting_structure": "a calculated one from the Materials Project"}, "values": {"longitudinal_sound_speed_of_a_polycrystal_in_km/s": null, "shear_sound_speed_of_a_polycrystal_in_km/s": null, "Debye_mean_of_the_sound_speeds_in_km/s": null, "highest_sound_speed_in_any_direction_in_km/s": null, "lowest_sound_speed_in_any_direction_in_km/s": null, "acoustic_impedance_of_a_polycrystal_in_MRayl": null, "Debye_temperature_from_the_elastic_constants_in_K": null, "least_lattice_thermal_conductivity_at_300_K_by_Cahill's_model_in_W/(m_K)": null, "lattice_thermal_conductivity_at_300_K_by_Slack's_formula_in_W/(m_K)": null}, "notes_on_the_results": {"notes": ["Sound, from the elastic constants by VASP's MS2: not settled, since a strained cell's calculation failed."]}, "run_times": {"this_calculation": ["The learned potential PET-OMat, finite-difference Hessian to precondition DFT's relaxation, 4 runs (17 atoms): 13 to 14 s each on 4 vCPUs (AMD EPYC), summing to 54 s.", "VASP, MS2 relaxation in a fixed cell for the elastic constants, 3 runs (17 atoms, 6×6×6 k-mesh, spin-polarised): from 4.0 h (3 steps) to 7.9 h (6 steps) on 32 vCPUs, summing to 16 h.", "VASP, MS2 relaxation in a fixed cell for the elastic constants, unfinished (17 atoms, 6×6×6 k-mesh, spin-polarised): 10 h on 32 vCPUs (AMD EPYC).", "Together these used 834 vCPU-hours."]}}